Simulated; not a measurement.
{"formula": "PuRh2", "space_group": "Fd-3m", "property": "a calculation that gave no result", "of": {"calculation": "a calculation of field gradients", "settings": {"element": "Rh", "spin_orbit": false}}, "method": {"name": "a calculation of field gradients, for the crystal as relaxed in r²SCAN", "program": "dft"}, "notes": ["The remaining notes are on the crystal's structure and ground state.", "A partly filled 5f shell has several states in r²SCAN, and a calculation can end in one that is up to 0.1 eV per atom above the lowest, with another gap and another ranking of the magnetic orders. In our tests, r²SCAN's volumes for metals with moments on plutonium ran from 6% too small to 10% too large.", "The ground state's moments on plutonium are the spins alone, without the orbital moments that spin–orbit coupling brings. The real moments on plutonium, and their order, may be quite different, and in many such metals they vanish.", "DFT can miss strong correlation in the 5f bands of plutonium, so the real states at the Fermi level may be quite different.", "r²SCAN can give a metal moments that are too large, or that the real one lacks, and can choose the wrong order."], "caution": "The crystal's structure or ground state is in some doubt; see the notes after the results.", "structure": {"origin_choice": 2, "cell": {"a": 7.519}, "sites": [["Pu", "8a", 0.125, 0.125, 0.125], ["Rh", "16d", 0.5, 0.5, 0.5]], "relaxed_in": "r²SCAN", "starting_structure": "a measured one from the Crystallography Open Database"}, "ground_state": {"method": "r²SCAN", "program": "dft", "energy_above_hull_meV_per_atom": 0, "magnetic_order": "ferromagnetic", "kind_of_order_is_decided_in_this_method": false}, "notes_on_the_results": {"notes": ["It was stopped before it finished.", "The remaining notes are on the crystal's structure and ground state.", "The magnetic order is undecided, since an order that lay near or below parallel spins in rougher runs has no final run on this structure.", "A distortion to a lower symmetry shifts atoms by up to 0.03 Å, which is averaged out in the structure that is given.", "Spin–orbit coupling takes the ground state's density of states at the Fermi level from 1.13 to 1.44 per eV per atom. So large a change may come from a sharp peak, and is then unreliable."]}, "run_times": {"this_calculation": ["r²SCAN single point with electric field gradients, with its SCF unconverged, 4 runs (24 atoms, spin-polarised): from 13 min (210 k-points) to 93 min (432 k-points) on 16 vCPUs (AMD EPYC), summing to 3.0 h.", "r²SCAN single point with electric field gradients, out of memory (24 atoms, 432 k-points, spin-polarised): 3 s on 32 vCPUs (AMD EPYC).", "r²SCAN single point with electric field gradients (24 atoms, 210 k-points, spin-polarised): 51 min on 32 vCPUs (Intel Xeon).", "Together these used 75 vCPU-hours."]}}